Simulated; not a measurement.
{"formula": "Sr2La3CoFe4O15", "space_group": "R3m", "property": "altermagnetism and spin splitting", "method": {"name": "r²SCAN+U (U = 2.3 eV on Co and 2.5 eV on Fe)", "program": "dft", "known_error": "Its classing of a given order agreed with a second analysis for all 137 antiferromagnets in our tests, so it is as sure as the calculated order and structure."}, "notes": ["These values belong to the calculated collinear order, which may well not be the real one, and another order would have others.", "In the calculated order, spins are parallel out to 3.85 Å, and opposed in all of the Fe1–Fe3 pairs at 3.88 Å and in none of the Fe2–Fe4 pairs at 3.88 Å. An element's sites are numbered as they come in the structure. The real crystal's pattern can be another.", "The remaining notes are on the crystal's structure and ground state.", "r²SCAN+U can choose the wrong magnetic order, or give one to a crystal that really has none."], "caution": "Some of these results are doubtful; see the notes after them.", "structure": {"cell": {"a": 5.465, "c": 33.493}, "sites": [["Sr", "3a", 0, 0, 0], ["Sr", "3a", 0, 0, 0.2045], ["La", "3a", 0, 0, 0.3975], ["La", "3a", 0, 0, 0.605], ["La", "3a", 0, 0, 0.8021], ["Co", "3a", 0, 0, 0.3016], ["Fe", "3a", 0, 0, 0.1017], ["Fe", "3a", 0, 0, 0.5027], ["Fe", "3a", 0, 0, 0.701], ["Fe", "3a", 0, 0, 0.9036], ["O", "9b", 0.163, 0.837, 0.3348], ["O", "9b", 0.1642, 0.8358, 0.7375], ["O", "9b", 0.1652, 0.8348, 0.5342], ["O", "9b", 0.1713, 0.8287, 0.1357], ["O", "9b", 0.1683, 0.8317, 0.9352]], "relaxed_in": "r²SCAN+U (U = 2.3 eV on Co and 2.5 eV on Fe)", "starting_structure": "a calculated one from the Materials Project"}, "values": {"is_altermagnet": false, "largest_spin_moment_within_a_sphere_μB": 3.85}, "ground_state": {"method": "r²SCAN+U", "program": "dft", "energy_above_hull_meV_per_atom": 23, "magnetic_order": "antiferromagnetic", "kind_of_order_is_decided_in_this_method": false}, "notes_on_the_results": {"notes": ["It isn't an altermagnet, since a translation takes one spin's atoms to the other's, which makes the two spins' bands the same at every k-point. It isn't ranked against other sorts of order, since a lower state was reached in which they weren't tried.", "The remaining notes are on the crystal's structure and ground state.", "The magnetic order is undecided, since a last start reached a state below the one that is given, and no other orders were tried there.", "Against the structure on which the magnetic orders were first compared, the lowest one's relaxation shifts atoms by up to 0.05 Å.", "Relaxed from bonds that are long and short in turn from ion to ion, which the starting structure's symmetry forbids, the crystal reaches a state with opposed spins that lies 68 meV per Co or Fe atom below the state that is given. That shifts atoms by up to 0.29 Å, and the gain includes any tilts or other moves that come with it. So it would distort, and the values are the undistorted crystal's.", "The crystal comes out as a metal with its U, which suits insulators: a U favours moments, and an order of charges or orbitals that would open a gap can be missed."]}}